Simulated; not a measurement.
{"formula": "Ti2Pt3Cu2", "space_group": "C2/m", "property": "orbital make-up of the electronic states", "method": {"name": "r²SCAN, with Löwdin's projections of the states", "program": "our DFT code", "known_error": "In our tests on 61 crystals, our DFT code and VASP agreed within 0.05 eV on a centre and 1 point on a share nine times in ten, but another choice of orbitals often changes a share by 10 to 60% of itself, and typically moves a centre by 0.1 eV, or by 0.3 for an early metal's d and 0.7 for a metal's p."}, "notes": ["Our DFT code projects the states on free atoms' orbitals, made orthogonal by Löwdin's method, and our own script averages over energy, so counts and shares are approximate.", "A shell's centre is the mean energy of the middle 80% of its filled states, over all its element's atoms, and its marks are the means around their 10% and 90% points. Its count includes its share of the bonds, so a formally empty shell has one too.", "Energies are from the Fermi level, and states are counted down to −12 eV, or −17 for Ti 3d. A shell may have gaps between its marks, so its centre is a mean and needn't be a level. Weight in a distant band can pull a mark far out, and the centre too.", "Densities of states are of both spins, and are converged to about 5%, except beside narrow peaks and in dips. Those at the Fermi level are averaged over about 0.1 eV, so beside a steep edge they take in its tail.", "The rest of the states lies in shells that aren't named, such as most elements' outer s, or in no orbital, as between the atoms. Most metals' empty p shells aren't projected on, so their neighbours' counts and shares take in part of that weight.", "These states are calculated without spin–orbit coupling, which would split Pt 5d."], "values": {"filled_shells": {"Ti 3d": {"electrons_per_atom": 2.8, "centre_eV": -2.92, "lower_mark_eV": -5.8, "upper_mark_eV": -0.5}, "Pt 5d": {"electrons_per_atom": 9.0, "centre_eV": -4.1, "lower_mark_eV": -5.9, "upper_mark_eV": -1.9}, "Cu 3d": {"electrons_per_atom": 9.7, "centre_eV": -3.12, "lower_mark_eV": -4.7, "upper_mark_eV": -2.0}}, "states_at_the_fermi_level_per_eV_per_atom": 0.49, "mean_states_per_eV_per_atom_in_ranges_from_the_fermi_level": {"−1.5 to 0 eV": 0.49, "−0.3 to 0 eV": 0.36, "0 to 0.3 eV": 0.6, "0 to 1.5 eV": 0.95}, "shares_at_the_fermi_level_percent": {"Ti 3d": 51, "Pt 5d": 23, "Cu 3d": 5, "the rest": 20}, "states_at_the_fermi_level_per_eV_per_atom_of_its_element": {"Ti 3d": 0.87, "Pt 5d": 0.27, "Cu 3d": 0.089}}, "structure": {"cell": {"a": 8.294, "b": 4.003, "c": 6.169, "beta": 101.07}, "sites": [["Ti", "4i", 0.2987, 0, 0.8308], ["Pt", "2a", 0, 0, 0], ["Pt", "4i", 0.4037, 0, 0.272], ["Cu", "4i", 0.1317, 0, 0.4328]], "relaxed_in": "r²SCAN", "starting_structure": "a calculated one from the Alexandria database"}, "ground_state": {"method": "r²SCAN", "program": "our DFT code", "energy_above_hull_meV_per_atom": 73, "magnetic_order": "none"}, "notes_on_the_results": {"notes": ["Within 1.5 eV of the Fermi level the density of states, per eV and atom and averaged over about 0.1 eV, is highest (1.28) at the upper end of that range. Within 1.5 eV of the Fermi level it is lowest (0.33) at −0.20 eV."]}, "run_times": {"this_property": ["Our DFT code, r²SCAN single point with density of states (7 atoms, 600 k-points, 3,564-point k-mesh for the density of states): 29 s on 16 vCPUs (AMD EPYC)."]}}